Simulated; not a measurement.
{"property": "how strain changes a hop's barrier", "host": "zinc-blende BN", "formula": "BN", "defect": "Be on a site of B paired with a vacancy of B", "symbol": "Be_B–v_B", "method": "Plane-wave PAW DFT, in a supercell of 256 sites with one k-point away from Γ, Gaussian smearing of 0.01 eV and no symmetry, at 0 K and without vibrations, dispersion or spin–orbit coupling. The starts are the lowest form and the highest saddle of the lowest path for long-range travel that a search with elastic bands had found in r²SCAN, without strain and with an older build. That path keeps the vacancy within 3.7 Å of the guest. r²SCAN relaxed the atoms to 0.005 eV/Å without strain, and to 0.01 at each strain of the series. The saddle, to twice those forces, came from a minimum-mode search that tested its curvature and order once but not its ends, and was mostly followed by relaxations across that mode and our own Newton steps along it. HSE06 and PBEsol each moved the atoms again, without strain. Each method has its own lattice and elastic constants, and its cutoff's middle is 570 eV in r²SCAN, 510 eV in HSE06 and 510 eV in PBEsol. Each relaxed cell was searched for lower electronic states. A strained one starts from the unstrained structure and magnetic order, so another form may come lower under strain. Dipoles come from the stress less the perfect supercell's, averaged over the defect's own symmetry. Charged formation energies have Kumagai and Oba's correction, with r²SCAN's static permittivity and its slope in the strain. Their dipoles take the band edge's own slope, in place of the program's estimated offset. A barrier is a plain difference of energies.", "known_error": "This kind missed its check against measurements. The main methods missed five measured migration volumes, all small, by 93% of their mean size on average. Only one was in a host with a gap, germanium, where r²SCAN has the right sign but over twice the size. No saddle's anisotropy was checked. A migration volume can depend on the supercell's size, mostly in oxides and Ge. In r²SCAN a larger supercell changed 13 of 77 migration volumes by over 10% and 0.5 Å³, with a median of 19% among those. Ten of them were among the 32 in oxides, and two among the five in Ge.", "definitions": "Strain and stress are positive in tension. The conventional cell's a lies along x and its b in the plane of x and y, and tensors are listed as xx, yy, zz, yz, xz and xy. The elastic dipole is minus the formation energy's slope in the strain, with the atoms' chemical potentials fixed. The relaxation volume is that energy's slope in the pressure, where 1 Å³ is 6.24 meV/GPa. It's the crystal's change of volume at a fixed number of sites. An atom's listed neighbours are only its nearest, and may leave out bonds that are over about a tenth longer. So these volumes and the series leave out the new site that a vacancy's atom may take elsewhere, which its formation volume and enthalpy would include. A charged defect's values depend on where its electrons go, and have the Fermi level tied to the valence band's top unless they name the conduction band. Where a strain splits either edge, dipoles and slopes take its mean. The barrier is the saddle's energy over the lowest form's, which needn't lie beside it, and leaves out the defect's formation. The migration dipole is the saddle's less the mean over the lowest form's orientations, and a positive migration volume means that pressure raises the barrier. Under biaxial strain the crystal is a film on the named plane with a free face, and under uniaxial stress a bar along the named direction with free sides, both by linear elasticity. Slopes are for the printed orientation under each equivalent plane or direction. The series takes at each sign the one that lowers the energy most, as if the defect could turn, and does so for the form and the saddle separately, so it gives the easiest copy of this hop, which needn't be enough for long-range travel. The barrier's slopes hold only while a strain splits the lowest form's orientations by less than kT.", "notes": ["The guest and the vacancy have formal charges of one sign, so the pair may not stay together.", "At the charge -4: In the search this pair lay above its separated parts at every Fermi level, so it isn't bound, and would last only while they can't move.", "This charge needn't be the stable one at a given Fermi level."], "host_crystal": {"space_group": "F-43m", "a_b_c_Å": {"r²SCAN": [3.61, 3.61, 3.61], "HSE06": [3.596, 3.596, 3.596], "PBEsol": [3.606, 3.606, 3.606]}, "volume_per_atom_Å3": {"r²SCAN": 5.88, "HSE06": 5.81, "PBEsol": 5.86}, "bulk_modulus_GPa": {"r²SCAN": 390, "HSE06": 404, "PBEsol": 386}, "elastic_constants_in_r²SCAN_GPa": {"C11": 823, "C12": 174, "C44": 467}, "band_gap_eV": {"r²SCAN": 5.0, "HSE06": 5.8, "PBEsol": 4.29}, "gap_under_pressure_meV_per_GPa": {"r²SCAN": 3.3, "HSE06": 3.3, "PBEsol": 2.7}}, "lowest_form": {"charge": -4, "net_spin_μB": 0, "structure_in_r²SCAN": {"point_group_within_0.04_Å": "mm2", "in_words": "One Be has 4 N at 1.63 to 1.67 Å, and lies on a site of B, which in the perfect crystal has 4 neighbours at a mean 1.56 Å. A site of B, which in the perfect crystal has 4 neighbours at a mean 1.56 Å, is empty, with 4 N at 1.70 to 1.71 Å from its middle.", "nearest_atoms_Å": ["Be 0.00 0.00 -1.79", "N 0.95 -0.94 -0.86", "N -0.95 0.95 -0.86", "N -0.96 -0.96 -2.77", "N 0.96 0.96 -2.77", "N -0.98 -0.98 0.81", "N 0.98 0.98 0.81", "N -0.99 0.99 2.78", "N 0.99 -0.99 2.78"]}, "Bader_charges_and_volumes_in_r²SCAN": "Be +1.70 e and 1.3 Å³; the perfect host's B +2.26 e and 1.5 Å³; the perfect host's N -2.26 e and 10.3 Å³", "elastic_dipole_eV": {"r²SCAN": [18.2, 18.2, 17.6, 0.0, 0.0, 0.1], "HSE06": [18.7, 18.7, 18.2, 0.0, 0.0, 0.1], "PBEsol": [16.9, 16.9, 16.5, 0.0, 0.0, 0.1]}, "relaxation_volume_Å3": {"r²SCAN": 7.4, "HSE06": 7.3, "PBEsol": 7.0}, "relaxation_volume_with_the_Fermi_level_at_the_conduction_band_Å3": {"r²SCAN": 5.2, "HSE06": 5.2, "PBEsol": 5.2}}, "saddle": {"charge": -4, "net_spin_μB": 0, "structure_in_r²SCAN": {"point_group_within_0.04_Å": "1", "in_words": "One Be has 4 N at 1.63 to 1.69 Å, and lies on a site of B, which in the perfect crystal has 4 neighbours at a mean 1.56 Å. One B lies between the sites, with 1 N at 1.38 Å. A site of B, which in the perfect crystal has 4 neighbours at a mean 1.56 Å, is empty, with 4 N at 1.63 to 1.71 Å from its middle. A site of B, which in the perfect crystal has 4 neighbours at a mean 1.56 Å, is empty, with 4 N at 1.59 to 1.71 Å from its middle.", "nearest_atoms_Å": ["Be -1.96 -0.62 0.07", "B 0.58 0.08 -0.23", "N 0.68 0.24 1.14", "N -0.98 0.21 -0.93", "N 0.59 -1.50 -0.88", "N 2.47 0.36 -0.90", "N -1.06 -1.58 1.05", "N -2.95 0.32 1.03", "N -2.96 -1.59 -0.88", "N 0.79 2.12 -0.92", "N -1.20 2.15 1.07", "N 2.57 -1.62 1.07"]}, "Bader_charges_and_volumes_in_r²SCAN": "Be +1.70 e and 1.3 Å³; B +2.14 e and 2.0 Å³", "elastic_dipole_eV": {"r²SCAN": [12.4, 16.8, 31.3, -2.6, -3.2, 0.9], "HSE06": [12.3, 17.0, 31.7, -2.4, -3.2, 0.9], "PBEsol": [10.9, 15.0, 29.3, -1.9, -2.6, 0.7]}, "relaxation_volume_Å3": {"r²SCAN": 8.3, "HSE06": 8.1, "PBEsol": 7.6}, "relaxation_volume_with_the_Fermi_level_at_the_conduction_band_Å3": {"r²SCAN": 6.1, "HSE06": 6.0, "PBEsol": 5.9}}, "hop": {"largest_moves_between_its_ends": "B by (-1.7, 1.7, 0.0) Å", "barrier_eV": {"r²SCAN": 3.51, "HSE06": 3.55, "PBEsol": 3.29}, "migration_dipole_eV": {"r²SCAN": [-5.5, -1.2, 13.4, -2.6, -3.2, 0.9], "HSE06": [-6.1, -1.4, 13.3, -2.4, -3.2, 0.9], "PBEsol": [-5.8, -1.7, 12.6, -1.9, -2.6, 0.7]}, "migration_volume_Å3": {"r²SCAN": 0.9, "HSE06": 0.8, "PBEsol": 0.7}, "slopes_of_the_barrier": {"meV_per_%_of_biaxial_strain": {"(0 0 1)": {"r²SCAN": 124, "HSE06": 134, "PBEsol": 133}, "(0 1 0)": {"r²SCAN": -83, "HSE06": -78, "PBEsol": -76}, "(1 0 0)": {"r²SCAN": -145, "HSE06": -145, "PBEsol": -136}}, "meV_per_%_of_strain_under_uniaxial_stress": {"[1 1 0]": {"r²SCAN": 53, "HSE06": 58, "PBEsol": 61}, "[1 -1 0]": {"r²SCAN": 71, "HSE06": 77, "PBEsol": 74}, "[1 0 -1]": {"r²SCAN": -74, "HSE06": -71, "PBEsol": -64}, "[0 1 1]": {"r²SCAN": -47, "HSE06": -49, "PBEsol": -50}, "[0 1 -1]": {"r²SCAN": -99, "HSE06": -98, "PBEsol": -87}, "[1 0 1]": {"r²SCAN": -10, "HSE06": -8, "PBEsol": -13}}}, "classical_rates_with_an_assumed_prefactor_of_1e13_per_s": {"at_400_°C": {"log10_of_hops_per_s": {"r²SCAN": -13.3, "HSE06": -13.6, "PBEsol": -11.6}, "factor_at_1_GPa_of_pressure": {"r²SCAN": 0.91, "HSE06": 0.92, "PBEsol": 0.93}, "range_of_the_methods_in_decades": 2.0}}}, "agreement_of_the_methods": "Each of the defect's volumes and slopes has 3 methods. Of the 14 that aren't close to zero, they agree on every sign, and their range is a median 8% of the largest size.", "series_in_r²SCAN": {"hydrostatic_pressure": {"volume_change_%": [-1.5, 0.0, 1.5], "pressure_GPa": [6.04, 0.0, -5.69], "lowest_form": {"mean_distance_from_Be_to_its_4_nearest_N_Å": [1.64, 1.65, 1.66], "mean_distance_from_an_empty_site_of_B_to_its_neighbours_Å": [1.687, 1.702, 1.718]}, "saddle": {"mean_distance_from_Be_to_its_4_nearest_N_Å": [1.647, 1.657, 1.667], "mean_distance_from_an_empty_site_of_B_to_its_neighbours_less_any_that_has_left_its_site_Å": [1.65, 1.663, 1.677]}, "barrier_eV": [3.539, 3.507, 3.473]}, "biaxial_strain_on_(0 0 1)_unless_another_is_named": {"strain_%": [-2.0, -1.0, 0.0, 1.0, 2.0], "stress_GPa": [-19.91, -9.59, 0.0, 8.9, 17.17], "volume_change_per_unit_strain": 1.58, "lowest_form": {"plane": ["(0 1 0)", "(0 1 0)", null, "(0 0 1)", "(0 0 1)"], "mean_distance_from_Be_to_its_4_nearest_N_Å": [1.63, 1.64, 1.65, 1.66, 1.671], "mean_distance_from_an_empty_site_of_B_to_its_neighbours_Å": [1.67, 1.686, 1.702, 1.719, 1.736]}, "saddle": {"plane": ["(0 0 1)", "(0 0 1)", null, "(1 0 0)", "(1 0 0)"], "mean_distance_from_Be_to_its_4_nearest_N_Å": [1.638, 1.648, 1.657, 1.668, 1.679], "mean_distance_from_an_empty_site_of_B_to_its_neighbours_less_any_that_has_left_its_site_Å": [1.636, 1.649, 1.663, 1.677, 1.692]}, "barrier_eV": [3.246, 3.381, 3.507, 3.361, 3.204]}, "uniaxial_stress_along_[1 1 0]_unless_another_is_named": {"strain_%": [-1.0, 0.0, 1.0], "stress_GPa": [-9.6, 0.0, 8.99], "volume_change_per_unit_strain": 0.79, "lowest_form": {"direction": ["[1 0 -1]", null, "[1 1 0]"], "mean_distance_from_Be_to_its_4_nearest_N_Å": [1.645, 1.65, 1.655], "mean_distance_from_an_empty_site_of_B_to_its_neighbours_Å": [1.694, 1.702, 1.71]}, "saddle": {"direction": ["[1 -1 0]", null, "[0 1 -1]"], "mean_distance_from_Be_to_its_4_nearest_N_Å": [1.652, 1.657, 1.662], "mean_distance_from_an_empty_site_of_B_to_its_neighbours_less_any_that_has_left_its_site_Å": [1.656, 1.663, 1.672]}, "barrier_eV": [3.437, 3.507, 3.409]}}, "run_times": ["r²SCAN relaxation and search for lower states of the perfect supercell, in the DFT code (256 atoms): 100 s on 8 vCPUs (AMD EPYC).", "r²SCAN relaxation and search for lower states, in the DFT code (255 atoms): 178 s on 8 vCPUs (AMD EPYC 9755).", "r²SCAN relaxations and searches for lower states under strain of the perfect supercell, in the DFT code, 8 runs (256 atoms): 153 to 431 s each on 8 vCPUs (AMD EPYC).", "r²SCAN relaxations and searches for lower states under strain, in the DFT code (255 atoms): 1,322 s on 8 vCPUs (AMD EPYC 9755).", "r²SCAN saddle search and search for lower states, in the DFT code (255 atoms): 859 s on 8 vCPUs (AMD EPYC 9755).", "r²SCAN saddle searches and searches for lower states under strain, in the DFT code (255 atoms): 1,641 s on 8 vCPUs (AMD EPYC 9755).", "HSE06 relaxation and search for lower states of the perfect supercell, in the DFT code (256 atoms): 29 s on one H200.", "HSE06 relaxation and search for lower states, in the DFT code (255 atoms): 30 s on one H100.", "HSE06 saddle search and search for lower states, in the DFT code (255 atoms): 40 s on one H100.", "PBEsol relaxation and search for lower states of the perfect supercell, in the DFT code (256 atoms): 63 s on 8 vCPUs (AMD EPYC).", "PBEsol relaxation and search for lower states, in the DFT code (255 atoms): 114 s on 8 vCPUs (AMD EPYC 9755).", "PBEsol saddle search and search for lower states, in the DFT code (255 atoms): 114 s on 8 vCPUs (AMD EPYC 9755)."]}